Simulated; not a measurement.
{"formula": "Sr2NiIrO6", "space_group": "P2_1/c", "property": "orbital make-up of the electronic states", "method": {"name": "r²SCAN+U (U = 2.4 eV on Ni), with Löwdin's projections of the states", "program": "our DFT code", "known_error": "In our tests on eleven compounds of Cr to Ni, VASP's U, which acts on other orbitals than our DFT code's, gave the d states 1 to 9 points more of the valence edge, in one made the lowest empty state another band's, and moved the d states' centre up by up to 0.4 eV and the anion's p down by up to 0.6 in the five where those were compared, while another choice of orbitals often changes a share by 10 to 60% of itself."}, "notes": ["Our DFT code projects the states on free atoms' orbitals, made orthogonal by Löwdin's method, and our own script averages over energy, so counts and shares are approximate.", "A shell's centre is the mean energy of the middle 80% of its filled states, over all its element's atoms, and its marks are the means around their 10% and 90% points. Its count includes its share of the bonds, so a formally empty shell has one too.", "What a shell has below the lowest energy that is counted, as in the 2s bands of N, O and F, is left out, so its count can be short.", "Energies are from the valence-band top, and states are counted down to −12 eV. A shell may have gaps between its marks, so its centre is a mean and needn't be a level. Weight in a distant band can pull a mark far out, and the centre too.", "The U lowers the filled states of the shell that it acts on and raises the empty ones, so these figures depend on its size.", "The shares of the highest filled and the lowest empty state are means over any states that are degenerate with them. Those within 0.3 eV can differ, since a flatter band nearby can outweigh that state.", "The rest of the states lies in shells that aren't named, such as most elements' outer s, or in no orbital, as between the atoms. Most metals' empty p shells aren't projected on, so their neighbours' counts and shares take in part of that weight.", "The empty d shell of Sr is projected on for the shares, and not for the counts.", "The d shell of Sr is wide enough to take in part of the neighbours' states, so its weight in the filled states can be too high.", "These states are calculated without spin–orbit coupling, which would split Ir 5d.", "The remaining notes are on the crystal's structure and ground state.", "With spin–orbit coupling a gap in r²SCAN+U is usually too narrow, so it needn't be nearer the real one than the gap without.", "The magnetic orders were compared without spin–orbit coupling, which is strong on Ir, and can change which is lowest.", "r²SCAN+U can choose the wrong magnetic order, or give one to a crystal that really has none."], "caution": "The crystal's structure or ground state is in some doubt; see the notes after the results.", "values": {"filled_shells": {"Ni 3d": {"electrons_per_atom": 8.1, "centre_eV": -3.21, "lower_mark_eV": -5.6, "upper_mark_eV": -1.1}, "Ir 5d": {"electrons_per_atom": 6.0, "centre_eV": -5.07, "lower_mark_eV": -6.8, "upper_mark_eV": -0.3}, "O 2p": {"electrons_per_atom": 5.1, "centre_eV": -2.82, "lower_mark_eV": -6.2, "upper_mark_eV": -0.7}}, "shares_within_0.3_eV_of_the_valence_band_top_percent": {"O 2p": 58, "Ir 5d": 33, "Ni 3d": 3, "Sr 4d": 3, "the rest": 3}, "shares_within_0.3_eV_of_the_conduction_band_bottom_percent": {"Ir 5d": 48, "O 2p": 43, "Sr 4d": 4, "Ni 3d": 3, "the rest": 3}, "shares_of_the_highest_filled_state_percent": {"O 2p": 62, "Ir 5d": 33, "Sr 4d": 2, "Ni 3d": 1, "the rest": 2}, "shares_of_the_lowest_empty_state_percent": {"Ir 5d": 50, "O 2p": 38, "Sr 4d": 6, "Ni 3d": 3, "the rest": 3}}, "structure": {"cell": {"a": 5.58, "b": 5.548, "c": 9.641, "beta": 125.27}, "sites": [["Sr", "4e", 0.2525, 0.019, 0.7497], ["Ni", "2a", 0, 0, 0], ["Ir", "2d", 0.5, 0, 0.5], ["O", "4e", 0.2084, 0.0036, 0.2575], ["O", "4e", 0.2591, 0.7177, 0.0263], ["O", "4e", 0.3098, 0.2307, 0.0257]], "relaxed_in": "r²SCAN+U (U = 2.4 eV on Ni)", "starting_structure": "a calculated one from the Alexandria database"}, "ground_state": {"method": "r²SCAN+U", "program": "our DFT code", "energy_above_hull_meV_per_atom": 0, "magnetic_order": "antiferromagnetic"}, "notes_on_the_results": {"notes": ["The remaining notes are on the crystal's structure and ground state.", "In its magnetic order, a distortion shifts atoms by up to 0.02 Å, which is averaged out in the structure that is given.", "The ground state's band edges weren't searched for again with spin–orbit coupling, so its gap with that may be too wide.", "The crystal has moments on Ir, which has no U, and in our tests on such compounds the gap in r²SCAN+U was typically a third of HSE06's."]}, "run_times": {"this_property": ["Our DFT code, r²SCAN+U single point with density of states, 2 runs (40 atoms, 72 k-points, 350-point k-mesh for the density of states, spin-polarised): 14 to 15 min each on 16 vCPUs (AMD EPYC).", "Of these, the runs added for the analysis of the shells (methods run: r²SCAN+U) used 3.8 vCPU-hours.", "Of these, the runs added for the analysis of the band edges (methods run: r²SCAN+U) used 4.0 vCPU-hours.", "A calculation may also rest on runs that weren't added for it."]}}